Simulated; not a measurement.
{"formula": "Ag2Zn2Al3", "space_group": "P2_1/c", "property": "electric field gradients and quadrupole couplings", "method": {"name": "r²SCAN", "program": "dft", "known_error": "In our tests on 74 crystals, 83 quadrupole couplings of various elements lay typically 10% from the measured ones, and within 25% four times in five, though small ones can be far off."}, "notes": ["The gradients are for atoms at rest. Vzz is the tensor's principal value of largest size. A coupling is the size of eQVzz/h, for the isotope's tabulated quadrupole moment Q (Stone, IAEA, INDC(NDS)-0833, 2021). A site's number counts its element's sites in the structure's order."], "caution": "Some of these results are doubtful; see the notes after them.", "values": {"sites": {"Ag": {"Vzz_1e21_V_per_m2": 3.85, "asymmetry": 0.36}, "Zn": {"Vzz_1e21_V_per_m2": 1.61, "asymmetry": 0.82, "isotope": "67Zn", "quadrupole_coupling_size_MHz": 4.75, "highest_NQR_line_MHz": 1.29}, "Al1": {"Vzz_1e21_V_per_m2": 1.54, "asymmetry": 0.8, "Vzz_axis": "at 63° to its shortest bond (to Zn)", "isotope": "27Al", "quadrupole_coupling_size_MHz": 5.47, "highest_NQR_line_MHz": 1.5}, "Al2": {"Vzz_1e21_V_per_m2": 1.54, "asymmetry": 0.77, "Vzz_axis": "at 84° to its shortest bond (to Zn)", "isotope": "27Al", "quadrupole_coupling_size_MHz": 5.46, "highest_NQR_line_MHz": 1.5}}}, "structure": {"cell": {"a": 5.303, "b": 4.685, "c": 9.465, "beta": 90.81}, "sites": [["Ag", "4e", 0.3851, 0.1869, 0.1766], ["Zn", "4e", 0.1226, 0.6896, 0.2249], ["Al", "2a", 0, 0, 0], ["Al", "4e", 0.2579, 0.5013, 0.9503]], "relaxed_in": "r²SCAN", "starting_structure": "a calculated one from the Alexandria database"}, "ground_state": {"method": "r²SCAN", "program": "dft", "energy_above_hull_meV_per_atom": 105, "magnetic_order": "none"}, "notes_on_the_results": {"notes": ["By Löwdin's projections, Al1's p orbital along the axis of Vzz holds 0.90 electrons, and the two across it 0.92 each on average; Al2's p orbital along the axis of Vzz holds 0.81 electrons, and the two across it 0.89 each on average. These counts move charge from anions to cations, so they compare only between sites with like neighbours, and to about 0.03 electron. In our tests an imbalance of under 0.2 electron followed the gradient poorly.", "At Ag and Zn, a coarser mesh of k-points may change the gradient by up to a quarter, or by 0.04 × 10²¹ V/m² where it is small.", "Where the asymmetry is near 1, Vzz's sign and axis say little."]}, "run_times": {"this_property": ["r²SCAN single point with electric field gradients, 2 runs (14 atoms): 22 s (392 k-points) and 28 s (800 k-points) on 16 vCPUs (Intel Xeon).", "r²SCAN single point (14 atoms, 392 k-points): 23 s on 16 vCPUs (Intel Xeon).", "Together these used 19 vCPU-minutes."]}}